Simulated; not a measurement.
{"formula": "Cd2TeSe", "space_group": "P3m1", "property": "vacancy", "of": {"defect": "Cd vacancy", "site": ["Cd", "1b", "1/3", "2/3", 0.4678], "charge": 0}, "method": {"name": "r²SCAN+rVV10 supercell, relaxed in a fixed cell", "program": "dft", "known_error": "In 25 pure metals the vacancy's energy was 0.3 eV from the measured one on average and up to 1.1 eV off, and five vacancies other than O's in compounds with a gap were 0.2 to 1.1 eV too low; no alloy or metallic compound was checked, and of magnetic compounds only two oxides, whose O vacancies were 0.3 and 0.9 eV too high."}, "notes": ["It is in a supercell of 72 atoms that repeats every 13.4 Å.", "In the compound the chemical potential of Cd is at most its element's, and wherever it is lower, the vacancy costs less by as much.", "This functional tends to spread holes that may really be localised, with a distortion and a deep level, and no starting structure was made to localise a single one.", "Only the neutral defect was calculated, though in a crystal with a gap a charged one may cost less.", "An element's sites are numbered in the order in which the structure lists them.", "The values leave out spin–orbit coupling.", "The remaining notes are on the crystal's structure and ground state.", "Without spin–orbit coupling, a narrow gap in r²SCAN+rVV10 of a compound of Sb, Te, Hg or Tl can be too wide as well as too narrow.", "With spin–orbit coupling a gap in r²SCAN+rVV10 is usually too narrow, so it needn't be nearer the real one than the gap without."], "caution": "The crystal's structure or ground state is in some doubt; see the notes after the results.", "values": {"formation_energy_with_its_atom_put_in_its_element_eV": 2.58, "the_same_with_no_atom_moved_eV": 3.19, "element_as": "hcp Cd (space group P6_3/mmc)", "change_of_net_moment_muB": 0.0}, "structure": {"cell": {"a": 4.459, "c": 7.303}, "sites": [["Cd", "1a", 0, 0, 0], ["Cd", "1b", "1/3", "2/3", 0.4678], ["Te", "1a", 0, 0, 0.613], ["Se", "1b", "1/3", "2/3", 0.1059]], "relaxed_in": "r²SCAN+rVV10", "starting_structure": "a calculated one from the Materials Project"}, "ground_state": {"method": "r²SCAN+rVV10", "program": "dft", "energy_above_hull_meV_per_atom": 21, "magnetic_order": "none"}, "notes_on_the_results": {"notes": ["Of the sites that DFT relaxed, the cheapest is Cd2.", "Relaxing moves the nearest atoms: 1 Se by 0.28 Å inwards; 3 Te by 0.37 Å inwards.", "The crystal's gap in r²SCAN+rVV10 is 0.64 eV, and the vacancy leaves 2.0 holes in the valence band or near it. Electrons or holes crowd the band of so small a cell, and an estimate of that, 0.10 eV, has been taken off the energy.", "A learned potential (PET-OMat) gave DFT its first guesses, and found no other low minimum by pushing the atoms around this vacancy. From the undistorted crystal, DFT reached the same energy. Four further starting structures for DFT had a new bond between two of the vacancy's anions. Those gave no clearly lower form. Also relaxed: Cd1 from its first guess, 0.24 eV higher (its largest move is Te's 0.39 Å); Cd2 from a starting structure with bonded anions, 0.28 eV higher (its largest move is Te's 0.82 Å and its shortest new contact is Te–Te at 2.84 Å); Cd2 from a starting structure with bonded anions, 0.50 eV higher (its largest move is Te's 1.42 Å and its shortest new contact is Se–Te at 2.63 Å); Cd1 from a starting structure with bonded anions, 1.12 eV higher. A hybrid might put the form with bonded anions lowest, since a functional without exact exchange favours holes that are spread out. HSE with 34.5% exact exchange and spin–orbit coupling puts the Te–Te pair of CdTe's Cd vacancy 0.52 eV under the tetrahedral form (Kavanagh et al., arXiv:2103.00984).", "The remaining notes are on the crystal's structure and ground state.", "Another structure of this formula, one from the Materials Project in space group P-4m2, lies 6 meV per atom below the crystal."]}, "run_times": {"this_property": ["The learned potential PET-OMat, relaxations of a supercell with a vacancy (71 atoms, 2 defect positions): 52 s on 16 vCPUs (AMD EPYC).", "r²SCAN+rVV10 relaxation in a fixed cell, 9 runs (9 k-points): from 82 s (71 atoms, 5 steps) to 4.5 min (71 atoms, 7 steps) on 16 vCPUs (Intel Xeon), summing to 23 min.", "r²SCAN+rVV10 single point, 19 runs (71 atoms): from 47 s (9 k-points) to 4.0 min (9 k-points, spin-polarised) on 16 vCPUs, summing to 46 min.", "r²SCAN+rVV10 single point, 2 runs (4 atoms): 14 s (162 k-points) and 46 s (324 k-points) on 4 vCPUs (Intel Xeon).", "Together these used 19 vCPU-hours.", "Its runs, timed or not, include those on the perfect crystal, but not any shared ones behind its element's energy."]}}